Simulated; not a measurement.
{"property": "capture of carriers at a defect's level", "host": "α-Al₂O₃", "formula": "Al2O3", "space_group": "R-3c", "defect": "Si on a site of Al next to Zn on a site of Al", "symbol": "Si_Al–Zn_Al", "level": "(-1/-2)", "method": "Every value is calculated by DFT, and not measured, in our plane-wave PAW DFT code. Each is under its method's name: the screened hybrid HSE06; DD-r²SCAN, which is r²SCAN with a share of 1/ε∞ = 0.322 of unscreened exact exchange; the middle-range hybrid HISS; or plain r²SCAN, whose gap is too narrow. The cell has 190 sites, on r²SCAN's lattice, with one mean-value k-point and smooth cutoffs centred on 510 eV (HSE06 and HISS) and 540 eV (DD-r²SCAN and r²SCAN). Each charge's start came from a search of many sites, shapes and spins in r²SCAN and HSE06, on an earlier build. HSE06 relaxed those starts. To find two states that a downhill path joins, one charge's structure is then given the other charge and relaxed. Each method relaxed both states at those spins, and followed each along the line through the minima, with closed shells kept unpolarised. Lower electronic states were searched for at both minima's structures, and not at the other points. The points take a looser SCF tolerance than the default, which moved a test's energy by under 0.2 meV. Where the carrier leaves its orbital on the defect, the difference of the two curves is extended as a straight line. Levels have Kumagai and Oba's correction (Phys. Rev. B 89, 195205), and count from that method's own band edges. The ions beyond the cell are added, as a second vibration that a point charge displaces, to the relaxation energies, Huang–Rhys factors, light, barriers and cross-sections. Cross-sections follow Alkauskas, Yan and Van de Walle (Phys. Rev. B 90, 075202), on each method's anharmonic curves. All take HSE06's electron–phonon coupling with the bands within 26 meV of the edge, uncorrected for the cell's charge, and a point charge's Sommerfeld factor at HSE06's harmonic mean mass. That analysis is by our own code. There is no spin–orbit coupling, dispersion term, vibrational entropy or narrowing of the gap by vibrations.", "lab_check": {"result": "This kind missed most of the marks that were set before it was compared with measurements. Only its levels passed. The figures are HSE06's, mostly for Si, Ge and GaN, and no gate oxide or silicon nitride was checked.", "levels": "Passed in HSE06 and DD-r²SCAN, and missed in the other two. 55 of 57 were found, and missed by 0.13 eV on average (10% of the gap), and by up to 0.67. DD-r²SCAN's missed by 0.13, HISS's by 0.18 and r²SCAN's by 0.28. Differences within a host missed by 0.14 eV, which is 90% of their mean size, though those over 0.2 eV had the right sign in 93% of pairs. The only three in oxides (Ga₂O₃ and ZnO) were all about 0.4 eV too shallow (34 to 71% of their depth). HSE06's gaps of GaN and AlN are 8% too narrow, and the other hybrids' 5 to 16% too wide. Oxides' gaps may be further off.", "relaxation_energies": "Missed. 20 were too large by 0.17 eV on average (53% of the measured mean), as an offset and not a factor, and the other hybrids' were larger still. In GaN about 0.07 eV of that comes from how the measured ones are defined. Changes within a host were good to 28%, and those over 0.1 eV had the right sign in 96% of pairs. Ten phonon energies were 37% too low, largely as they leave out the ions beyond the cell.", "light": "Missed. All 16 energies were too low, by 0.45 eV on average (17%; DD-r²SCAN's missed by 12% and HISS's by 11%) and by up to 1.3 in ZnO, though changes over 0.2 eV within a host all had the right sign. Ten widths in GaN were within 11% on average, but their order was unreliable.", "cross_sections": "Missed badly. 30 of 44 got a value. The 16 that release under three times their relaxation energy were off by a median factor of 10, and by up to 10⁵. The other 14 were off by a median factor of about 6,000, and by up to 10¹⁰ or more, nearly all too low, as were all 7 at attractive centres.", "barriers": "Missed. The cross-sections' own had a value for only 11, which missed by 0.02 eV on average, or as much as their size. Of the 16 classical barriers on the curves, 8 were under 0.1 eV, and the rest were 0.12 to 2.3 eV. So a high barrier or a small cross-section here doesn't show that the real capture is slow."}, "known_error": "A random sample, of 69 levels of 25 defects, was repeated in HSE06 in a cell about twice as large, at one k-point. In gaps over 2 eV the levels moved by 0.3% of the gap on average, the relaxation energies by 1.5% of their mean and the barriers by 5% of theirs. In narrower gaps those were 1.3%, 7% and 27%, the last mostly in a few cases. Cross-sections typically moved under twofold, but at worst by over 10⁵ (in Ge). By the later, fuller set of those repeats, about one in nine distances between the minima, and one in seven Huang–Rhys factors, moved by 10% or more. Searching 26 crossings in all coordinates changed their barriers by about 20% of their mean, and lowered 5 by over 0.1 eV. In a small cell, VASP's HSE06 repeated 172 sums of the two relaxation energies to 0.3% of their mean in the wider gaps, and to 0.5% in the narrower. In one more it ended in another electronic state, and was 55% higher. A barrier that rests on an extended curve is rough. Searching 61 defects again, with three times the random moves, found a lower state at 7 of their 183 stable charges (4%).", "definitions": "Q is the mass-weighted distance along the straight line from the higher charge's minimum (x = 0) to the lower's (x = 1). A charge's relaxation energy is its energy at the other's structure above its own minimum. Its phonon energy is from the cell's curvature along Q about that minimum, and its Huang–Rhys factor counts the phonons in its relaxation. A barrier on the curves is the least classical energy at which the two states meet, with the carrier at its band's edge. Tunnelling or a crossing off the line can make a real activation energy far lower, and a repulsive centre's field adds to it. Marcus's is (released − λ)²/4λ, for the mean relaxation energy λ, where the two are within twofold. A capture is inverted if it releases more than the final charge's relaxation energy. Light's energies are vertical ones, between the level and that band's edge. They're given where they lie in the gap and both charges keep the carrier on the defect, and don't show that it glows. A width is at half height, for a Gaussian. It takes one vibration along the line for all those in the cell, and so is narrower than they would give wherever soft and stiff ones both take part. A cross-section is for direct capture by many phonons alone, into one final structure, and is the coefficient over √(3kT/m), with the density-of-states mass. It leaves out capture through excited or hydrogen-like states, other vibrations, Auger capture and light, so a real one can be far larger. The carrier is taken to be in its band, though many oxides trap holes by themselves. A host's atom between the sites, with an empty site beside it, has sometimes just swung aside by about 1 Å, with its bonds whole. A small v is a vacancy.", "notes_with_values_in_HSE06_unless_they_name_another_method": ["Some of these results are doubtful; see the notes after them."], "band_gap_eV": {"HSE06": 8.11, "DD-r²SCAN": 10.15, "HISS": 9.45, "r²SCAN": 7.15}, "level_above_valence_band_eV": {"HSE06": 6.04, "DD-r²SCAN": 7.33, "HISS": 6.82, "r²SCAN": 5.38}, "distance_between_the_minima_u½Å": {"HSE06": 1.88, "DD-r²SCAN": 1.93, "HISS": 1.95, "r²SCAN": 1.89}, "longest_move_of_an_atom_Å": {"HSE06": 0.2, "DD-r²SCAN": 0.2, "HISS": 0.2, "r²SCAN": 0.2}, "part_of_each_relaxation_energy_from_ions_beyond_the_cell_eV": 0.39, "states": [{"charge": -1, "net_spin_μB": 1, "structure_in_HSE06": "One Si lies between the sites, with 3 O at 1.64 to 1.67 Å. One Zn lies on a 6-fold site of Al, with 6 O at 1.91 to 2.22 Å. A 6-fold site of Al is empty, 1.21 Å from the Si and 3.23 Å from the Zn. Those two atoms are 2.86 Å apart.", "relaxation_energy_eV": {"HSE06": 1.94, "DD-r²SCAN": 2.09, "HISS": 2.11, "r²SCAN": 1.93}, "phonon_energy_meV": {"HSE06": 59, "DD-r²SCAN": 60, "HISS": 59, "r²SCAN": 58}, "Huang_Rhys_factor": {"HSE06": 30.0, "DD-r²SCAN": 32.0, "HISS": 33.0, "r²SCAN": 30.0}}, {"charge": -2, "net_spin_μB": 0, "structure_in_HSE06": "One Si lies between the sites, with 3 O at 1.68 to 1.72 Å. One Zn lies on a 6-fold site of Al, with 6 O at 1.93 to 2.23 Å. A 6-fold site of Al is empty, 1.34 Å from the Si and 3.22 Å from the Zn. Those two atoms are 2.80 Å apart.", "relaxation_energy_eV": {"HSE06": 1.98, "DD-r²SCAN": 2.18, "HISS": 2.23, "r²SCAN": 1.93}, "phonon_energy_meV": {"HSE06": 67, "DD-r²SCAN": 69, "HISS": 69, "r²SCAN": 67}, "Huang_Rhys_factor": {"HSE06": 27.0, "DD-r²SCAN": 30.0, "HISS": 30.0, "r²SCAN": 27.0}}], "electron_capture": {"reaction": "Si_Al–Zn_Al(-1) + e⁻ → Si_Al–Zn_Al(-2)", "centre": "repulsive", "energy_released_eV": {"HSE06": 2.07, "DD-r²SCAN": 2.82, "HISS": 2.62, "r²SCAN": 1.77}, "barrier_on_the_curves_eV": {"HSE06": 0.0, "DD-r²SCAN": 0.06, "HISS": 0.02, "r²SCAN": 0.0}, "Marcus's_barrier_eV": {"HSE06": 0.0, "DD-r²SCAN": 0.06, "HISS": 0.02, "r²SCAN": 0.0}, "emitted_light_eV": {"HSE06": 0.09, "DD-r²SCAN": 0.65, "HISS": 0.4}, "absorbed_light_that_frees_the_carrier_eV": {"HSE06": 4.02, "DD-r²SCAN": 4.91, "HISS": 4.74, "r²SCAN": 3.71}, "direct_multiphonon_cross_section_at_300_K_cm²": {"HSE06": 1.3e-15, "DD-r²SCAN": 4.3e-16, "HISS": 9e-16, "r²SCAN": 1.2e-15}, "its_range_among_the_hybrids_in_decades": 0.5, "in_HSE06": {"coupling_eV_per_u½Å": 0.19, "coupling_taken_at": "Si_Al–Zn_Al(-2)", "Sommerfeld_factor_at_300_K": 0.011, "coefficient_at_300_K_cm³_per_s": 2.5e-08, "cross_section_cm²": {"150 K": 3.7e-16, "450 K": 2.1e-15}, "its_activation_energy_near_300_K_eV": 0.04}}, "hole_capture": {"reaction": "Si_Al–Zn_Al(-2) + h⁺ → Si_Al–Zn_Al(-1)", "centre": "attractive", "energy_released_eV": {"HSE06": 6.04, "DD-r²SCAN": 7.33, "HISS": 6.82, "r²SCAN": 5.38}, "barrier_on_the_curves_eV": {"HSE06": "over 2.5", "DD-r²SCAN": "over 2.5", "HISS": "over 2.5"}, "Marcus's_barrier_eV": {"HSE06": 2.11, "DD-r²SCAN": "over 2.5", "HISS": 2.49, "r²SCAN": 1.54}, "emitted_light_eV": {"HSE06": 4.09, "DD-r²SCAN": 5.24, "HISS": 4.71, "r²SCAN": 3.44}, "its_width_at_0_K_eV": {"HSE06": 0.85, "DD-r²SCAN": 0.89, "HISS": 0.89, "r²SCAN": 0.85}, "absorbed_light_that_frees_the_carrier_eV": {"HSE06": 8.02, "DD-r²SCAN": 9.5, "HISS": 9.05}, "doubts_on_the_cross_section": "In HSE06 the capture releases over three times its relaxation energy, where one vibration gives far too little, and other routes usually take over. An attractive centre often captures much faster through its hydrogen-like states.", "direct_multiphonon_cross_section_at_300_K_cm²": {"HSE06": "under 1e-24", "DD-r²SCAN": "under 1e-24", "HISS": "under 1e-24", "r²SCAN": "under 1e-24"}, "in_HSE06": {"coupling_eV_per_u½Å": 0.016, "coupling_taken_at": "Si_Al–Zn_Al(-1)", "Sommerfeld_factor_at_300_K": 31.0}}, "agreement_between_methods": {"the_level_lies": {"in the gap's upper half": "HSE06, DD-r²SCAN, HISS and r²SCAN"}, "the_lower_barrier_on_the_curves_is": {"the electron's": "HSE06, DD-r²SCAN, HISS and r²SCAN"}, "the_electron's_capture_is": {"inverted": "HSE06, DD-r²SCAN and HISS", "not inverted": "r²SCAN"}, "the_hole's_capture_is": {"inverted": "HSE06, DD-r²SCAN, HISS and r²SCAN"}, "range_of_λ_among_the_hybrids_as_percent_of_its_mean": 10}, "atoms_in_HSE06": {"orbital_that_takes_the_carrier": "By Löwdin's projections at x = 0.5 and one k-point, which can make like atoms differ, it has 45% on Si1 (mostly p), 10% on Al1 (mostly p), 8% on O11 (mostly p), 7% on O12 (mostly p) and 7% on O13 (mostly p), and 2% on the half of the atoms that is furthest from the defect.", "columns": "atom | place at x = 0, in Å from the defect's middle | move to x = 1, in Å | moments at x = 0 and 1, in μB | Bader charges likewise", "nearest_atoms": ["Si1 | -0.82 -0.49 0.29 | 0.02 0.00 0.13 | 0.41 0.00 | 2.50 1.79", "Zn1 | 1.63 0.96 0.63 | -0.03 -0.02 0.03 | 0.00 0.00 | 1.38 1.37", "O1 | 0.76 -0.69 -0.12 | 0.01 -0.02 -0.02 | 0.05 0.00 | -1.66 -1.67", "O2 | -1.57 0.95 -0.07 | 0.00 0.02 -0.01 | 0.06 0.00 | -1.73 -1.73", "O3 | -1.70 -1.86 -0.05 | -0.01 0.00 0.01 | 0.05 0.00 | -1.73 -1.74", "O4 | 3.38 1.02 -0.12 | -0.01 0.00 0.00 | 0.00 0.00 | -1.64 -1.64", "O5 | 0.54 2.37 -0.12 | 0.01 0.00 0.00 | 0.00 0.00 | -1.64 -1.64", "O6 | -2.35 -0.48 -2.34 | 0.00 0.00 -0.02 | 0.00 0.00 | -1.71 -1.71", "O7 | -0.04 0.86 -2.34 | 0.00 0.00 -0.02 | 0.00 0.00 | -1.71 -1.71", "O8 | 2.36 2.21 2.17 | 0.03 0.02 0.02 | 0.00 0.00 | -1.67 -1.68", "O9 | -0.04 -1.82 -2.36 | 0.00 -0.01 -0.02 | 0.00 0.00 | -1.71 -1.71", "O10 | 2.30 -0.42 2.15 | 0.00 0.00 0.00 | 0.00 0.00 | -1.68 -1.68", "O11 | 0.05 0.99 2.19 | 0.06 0.17 0.10 | 0.09 0.00 | -1.67 -1.69", "O12 | -0.04 -2.03 2.11 | 0.08 -0.14 0.05 | 0.08 0.00 | -1.72 -1.73", "O13 | -2.55 -0.39 2.12 | -0.13 0.01 0.05 | 0.08 0.00 | -1.72 -1.73", "Al1 | -0.81 -0.46 2.94 | 0.03 0.03 -0.17 | 0.08 0.00 | 2.58 2.54", "O14 | 0.64 -0.47 4.25 | 0.01 0.00 -0.02 | 0.00 0.00 | -1.72 -1.72", "Al2 | -0.81 -3.23 3.44 | 0.01 0.00 0.01 | 0.01 0.00 | 2.59 2.59", "Al3 | -3.21 0.90 3.44 | 0.00 -0.01 0.01 | 0.01 0.00 | 2.59 2.59", "O15 | -1.54 -1.74 4.24 | 0.00 0.00 -0.01 | 0.00 0.00 | -1.73 -1.72", "O16 | -1.57 0.78 4.27 | 0.00 0.01 -0.01 | 0.00 0.00 | -1.73 -1.72"]}, "curves_in_HSE06": {"columns": "x | Q in u½Å | the cell's energy in eV above its own minimum, of Si_Al–Zn_Al(-1) | of Si_Al–Zn_Al(-2). Brackets mark a point that the curve leaves out, as one charge's electrons are changing their state there or before it, and a dash one that wasn't obtained.", "points": ["-1.40 | -2.63 | 2.556 | –", "-1.01 | -1.90 | 1.388 | (4.368)", "-0.65 | -1.22 | 0.592 | (3.424)", "-0.31 | -0.58 | 0.134 | 2.459", "0.00 | 0.00 | 0.000 | 1.588", "0.25 | 0.47 | 0.093 | 0.948", "0.50 | 0.94 | 0.376 | 0.442", "0.75 | 1.41 | 0.859 | 0.115", "1.00 | 1.88 | 1.550 | 0.000", "1.28 | 2.41 | 2.569 | 0.154", "1.55 | 2.91 | 3.811 | 0.613", "1.82 | 3.42 | 5.321 | 1.413", "2.09 | 3.94 | 7.139 | 2.615"]}, "host_crystal": {"primitive_cell_Å": ["-4.7596 0.0000 0.0000", "2.3798 -4.1219 0.0000", "-2.3798 1.3740 4.3321"], "supercell_matrix": [[-2, -3, -1], [0, 2, -1], [3, 0, -1]], "nearest_image_Å": 12.7, "means_over_directions_in_r²SCAN": {"optical_permittivity": 3.1, "static_permittivity": 10.1, "mean_longitudinal_optical_phonon_meV": 108}, "masses_of_one_band_and_valley_in_HSE06": {"electron": {"density_of_states": 0.38, "harmonic_mean": 0.38}, "hole": {"density_of_states": 2.1, "harmonic_mean": 0.9}}}, "notes_on_the_results": {"notes_with_values_in_HSE06_unless_they_name_another_method": ["This Si_Al–Zn_Al(-1) lies 0.56 eV above the lowest that was found at that charge, and so is metastable. The level between the two charges' lowest states is at 6.60 eV from the valence band's edge.", "In Si_Al–Zn_Al(-1), Si has left its site.", "Si_Al–Zn_Al(-1) is never the lowest charge (a negative U), by at least 0.76 eV: 0 and -2 are equal at 7.36 eV from the valence band's edge.", "In Si_Al–Zn_Al(-2), Si has left its site.", "In the search for starts this pair at -2 lay above its separated parts at every Fermi level, so there it isn't bound, and would last only while they can't move."]}, "run_times": ["HSE06 relaxation and search for lower electronic states in our DFT code, 4 runs (190 atoms): 20 to 27 s each on one H100.", "HSE06 in our DFT code: both charges' relaxations, the points of both curves, and the searches for lower electronic states (190 atoms): 138 s on one H100.", "HSE06 relaxation of the perfect supercell, and band edges in the primitive cell, in our DFT code (190 atoms): 22 s on one H200.", "HSE06 electron–phonon couplings with the band edges in our DFT code (190 atoms): 102 s on one H100.", "DD-r²SCAN in our DFT code: both charges' relaxations, the points of both curves, and the searches for lower electronic states (190 atoms): 240 s on one H100.", "DD-r²SCAN relaxation of the perfect supercell, and band edges in the primitive cell, in our DFT code (190 atoms): 14 s on one H200.", "HISS in our DFT code: both charges' relaxations, the points of both curves, and the searches for lower electronic states (190 atoms): 202 s on one H100.", "HISS relaxation of the perfect supercell, and band edges in the primitive cell, in our DFT code (190 atoms): 28 s on one H200.", "r²SCAN in our DFT code: both charges' relaxations, the points of both curves, and the searches for lower electronic states (190 atoms): 759 s on 32 vCPUs (AMD EPYC 9755).", "r²SCAN relaxation of the perfect supercell, and band edges in the primitive cell, in our DFT code (190 atoms): 12 s on 32 vCPUs (AMD EPYC)."]}